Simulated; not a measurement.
{"formula": "Ga2Te2Se", "space_group": "Cc", "property": "orbital make-up of the electronic states", "method": {"name": "r²SCAN+rVV10, with Löwdin's projections of the states", "program": "our DFT code", "known_error": "In our tests on 61 crystals, our DFT code and VASP agreed within 0.05 eV on a centre and 1 point on a share nine times in ten, but another choice of orbitals often changes a share by 10 to 60% of itself, and typically moves a centre by 0.1 eV, or by 0.3 for an early metal's d and 0.7 for a metal's p."}, "notes": ["Our DFT code projects the states on free atoms' orbitals, made orthogonal by Löwdin's method, and our own script averages over energy, so counts and shares are approximate.", "A shell's centre is the mean energy of the middle 80% of its filled states, over all its element's atoms, and its marks are the means around their 10% and 90% points. Its count includes its share of the bonds, so a formally empty shell has one too.", "Energies are from the valence-band top, and states are counted down to −17 eV. A shell may have gaps between its marks, so its centre is a mean and needn't be a level. Weight in a distant band can pull a mark far out, and the centre too.", "The shares of the highest filled and the lowest empty state are means over any states that are degenerate with them. Those within 0.3 eV can differ, since a flatter band nearby can outweigh that state.", "The rest of the states lies in shells that aren't named, such as most elements' outer s, or in no orbital, as between the atoms.", "These states are calculated without spin–orbit coupling, which would split Se 4p and Te 5p.", "The remaining notes are on the crystal's structure and ground state.", "The gap in r²SCAN+rVV10 is typically 20 to 30% too narrow, by our tests.", "With spin–orbit coupling a gap in r²SCAN+rVV10 is usually too narrow, so it needn't be nearer the real one than the gap without."], "structure": {"cell": {"a": 12.297, "b": 7.06, "c": 7.907, "beta": 120.76}, "sites": [["Ga", "4a", 0, 0.057, 0], ["Ga", "4a", 0.1551, 0.3948, 0.4973], ["Te", "4a", 0.0133, 0.4159, 0.1093], ["Te", "4a", 0.3562, 0.3877, 0.1137], ["Se", "4a", 0.1992, 0.0888, 0.6331]], "relaxed_in": "r²SCAN+rVV10", "starting_structure": "a calculated one from the Open Quantum Materials Database"}, "values": {"filled_shells": {"Ga 4s": {"electrons_per_atom": 1.1, "centre_eV": -7.03, "lower_mark_eV": -12.4, "upper_mark_eV": -4.3}, "Ga 4p": {"electrons_per_atom": 1.9, "centre_eV": null, "lower_mark_eV": null, "upper_mark_eV": -1.5}, "Te 5s": {"electrons_per_atom": 1.7, "centre_eV": -11.01, "lower_mark_eV": -12.2, "upper_mark_eV": -6.1}, "Te 5p": {"electrons_per_atom": 4.2, "centre_eV": -2.59, "lower_mark_eV": -5.9, "upper_mark_eV": -0.8}, "Se 4p": {"electrons_per_atom": 4.5, "centre_eV": -2.18, "lower_mark_eV": -5.3, "upper_mark_eV": -0.5}}, "shares_within_0.3_eV_of_the_valence_band_top_percent": {"Se 4p": 55, "Te 5p": 41, "Ga 4p": 2, "Te 5s": 1, "the rest": 2}, "shares_within_0.3_eV_of_the_conduction_band_bottom_percent": {"Ga 4s": 34, "Te 5p": 29, "Ga 4p": 16, "Se 4p": 10, "Te 5s": 3, "the rest": 9}, "shares_of_the_highest_filled_state_percent": {"Se 4p": 57, "Te 5p": 41, "the rest": 2}, "shares_of_the_lowest_empty_state_percent": {"Ga 4s": 40, "Te 5p": 28, "Se 4p": 15, "Ga 4p": 6, "Te 5s": 4, "the rest": 8}}, "ground_state": {"method": "r²SCAN+rVV10", "program": "our DFT code", "energy_above_hull_meV_per_atom": 15, "magnetic_order": "none"}, "notes_on_the_results": {"notes": ["Part of Ga 4p lies far down, among the s bands, which pull its lower mark down to −11.9 eV, and can pull its centre too, which comes out at −4.85 eV, so neither is given as a value."]}, "run_times": {"this_property": ["Our DFT code, r²SCAN+rVV10 single point with density of states (10 atoms, 100 k-points, 968-point k-mesh for the density of states): 77 s on 16 vCPUs (AMD EPYC)."]}}